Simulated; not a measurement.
{"formula": "NbRhSb", "space_group": "F-43m", "property": "vacancy", "of": {"defect": "Nb vacancy", "charge": 0}, "method": {"name": "r²SCAN supercell, relaxed in a fixed cell", "program": "dft", "known_error": "In 25 pure metals the vacancy's energy was 0.3 eV from the measured one on average and up to 1.1 eV off; no alloy or metallic compound was checked, and of magnetic compounds only two oxides, whose O vacancies were 0.3 and 0.9 eV too high."}, "notes": ["The values leave out spin–orbit coupling.", "The remaining notes are on the crystal's structure and ground state.", "r²SCAN can give a metal moments that are too large, or that the real one lacks, and can choose the wrong order."], "caution": "The crystal's structure or ground state is in some doubt; see the notes after the results.", "structure": {"cell": {"a": 6.191}, "sites": [["Nb", "4a", 0, 0, 0], ["Rh", "4c", 0.25, 0.25, 0.25], ["Sb", "4b", 0.5, 0.5, 0.5]], "relaxed_in": "r²SCAN", "starting_structure": "a calculated one from the Materials Project"}, "values": {"formation_energy_with_its_atom_put_in_its_element_eV": null, "element_as": null, "change_of_net_moment_muB": null}, "ground_state": {"method": "r²SCAN", "program": "dft", "energy_above_hull_meV_per_atom": 160, "magnetic_order": "ferromagnetic"}, "notes_on_the_results": {"notes": ["Its energy isn't settled. It changes the moments of atoms over 5.1 Å away by up to 0.4 μB, so the supercell has left the crystal's magnetic state. In a supercell of 48 atoms that repeats every 10.7 Å, the calculation gave −1.95 eV for the vacancy, against bcc Nb (space group Im-3m). The vacancy is set against the supercell relaxed without it, which lies 0.04 eV under the undistorted crystal. The cell's net moment changed by −5.37 μB. A lone vacancy's energy in this crystal may be very different, so nothing here counts as a value. A learned potential (PET-OMat) gave DFT its first guess.", "The remaining notes are on the crystal's structure and ground state.", "Learned potentials relaxed some other structures of this formula and put them higher, and DFT didn't calculate them, so one may still be lower."]}, "run_times": {"this_property": ["The learned potential PET-OMat, relaxations of a supercell with a vacancy (47 atoms, 1 defect position): 22 s on 16 vCPUs (AMD EPYC).", "r²SCAN relaxation in a fixed cell, 3 runs (3×3×3 k-mesh, spin-polarised): from 58 s to 87 s (both of those: 47 atoms, 6 steps) on 16 vCPUs (Intel Xeon), summing to 3.4 min.", "r²SCAN single point, 2 runs (3 atoms, spin-polarised): 7 s (432 k-points) and 18 s (3,456 k-points) on 4 vCPUs (Intel Xeon).", "r²SCAN single point, 3 runs (spin-polarised): from 43 s (47 atoms, 3×3×3 k-mesh) to 2.1 min (47 atoms, 6×6×6 k-mesh) on 16 vCPUs (Intel Xeon), summing to 4.3 min.", "Together these used 2.2 vCPU-hours.", "Its runs, timed or not, include those on the perfect crystal, but not any shared ones behind its element's energy."]}}